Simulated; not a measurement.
{"step": "Hf(NH3)I4* → Hf(NH2)(HI)I3*", "face": "HfN(100)", "about": "Part of a network of reactions for the thermal atomic layer deposition of HfN on itself. The slab was cut from the crystal at rev-vdW-DF2's lattice (a = 4.529 Å), and is 6.9 Å thick, with its lowest 50% of atoms held and Hf and N outermost. In rev-vdW-DF2 it had the lowest surface energy of 6 endings with the film's own formula, of 6 low-index faces that aren't polar, each in its smallest cell. In rev-vdW-DF2's tests of this slab with Cl, CO and an adatom, a finer k-mesh than the energies' moved an energy of adsorption by up to 0.02 eV (1.1%), a wider cell (where the site was the same) by 0.01 eV (0.6%), and more held layers by 0.07 eV (3.0%), where the percentages are of those energies' mean size. Its low work function can bring the program's warning of density in the vacuum, but 7.5 Å more vacuum moved the energies of NH₃, NH₂ and Br by at most 0.001 eV (0.1% of their binding). Vibrations are taken on a rigid slab, so by the reduced mass the stretch of a bond to one of its N, other than H's, can be a quarter or more too low.", "method": "Plane-wave PAW DFT in our DFT code. rev-vdW-DF2 made the structures and vibrations, from starts that learned potentials proposed, and r²SCAN+rVV10, optB88-vdW and RPBE are single points on those structures. optB88-vdW is close kin to rev-vdW-DF2, so their agreement shows little, and RPBE has no dispersion, so it binds large fragments too weakly. A star marks what is adsorbed. Each fragment is alone in its cell on a clean face, where a film that grows is crowded and rough. Energies are electronic, with no zero-point energy unless they say so. The slab is Hf40N40, with its lowest 40 atoms held, in a cell of 1.03 nm² by 25 Å, with a dipole correction. Its k-mesh is 2×2 shifted for structures and 3×3 for energies, which are extrapolated from a Gaussian smearing of 0.2 eV. Each energy had a search for lower electronic states. rev-vdW-DF2's also tested for a magnet, and the other methods have spin only where it found one. Wavenumbers are with the slab held still, so by the reduced mass the stretch of a bond to one of its atoms is too low, by up to about half where that atom is much the lighter. Reactants and products are each at their lowest found, and apart, from runs that aren't among those timed here. Atoms count as bonded within 1.22 times the sum of their covalent radii plus 0.1 Å, and hollows of different stacking aren't told apart.", "search": "The learned potential PET-MAD began 18 scans and 40 guesses with the bonds half made, and refined the lowest, which it also tried at 24 other places. Another learned potential climbed from 32 copies of the lowest tops. DFT tried 1 of the lowest paths, and a lower one may exist. Moves between sites and conformers are taken to be faster than the step. One calculator jumped between all these structures, which is the likely cause of any warning on its trajectory's energy.", "known_errors": ["Against 15 barriers of small molecules on Ru, Rh, Ir and NiAl, derived from measurements (three are those of functionals that match molecular beams, one of them RPBE), the mean absolute error was 0.41 eV (46% of the mean size) in rev-vdW-DF2, 0.50 (55%) in r²SCAN+rVV10, 0.35 (39%) in optB88-vdW and 0.16 (18%) in RPBE. On average rev-vdW-DF2 put the 7 from the gas 0.56 eV (77%) too low, the 5 splittings on the surface 0.29 eV (31%) too low and the 3 recombinations 0.28 eV (22%) too high. In rev-vdW-DF2, 29 differences between them of over 0.2 eV (0.87 on average) were 58% off, and 86% had the right sign. So rev-vdW-DF2 missed our pass mark (0.2 eV and 25%, with differences under 50% off and 85% right in sign). RPBE met it. Trends between faces are barely tested. No measured case had a halogen, a precursor or a large ligand, or was on Mo or a silicide.", "In all 26 whole reactions that were checked against tabulated enthalpies (of metal halides, carbonyls and RuO₄), all four methods put the way from the gaseous precursor to the film too far uphill, by a mean 1.6 to 1.9 eV a molecule (47% to 57% of the mean size). Their spread doesn't show this error, and how it's shared among the steps is unknown.", "A random 162 steps were searched again on PET-MAD alone, about three times as hard and from another seed. In rev-vdW-DF2 its top was over 0.1 eV lower (about 14% of a typical barrier) in 24, and that much higher in 11. Only 10 of the lower ones were converged saddles that lead to the products, and those were at most 0.5 eV lower.", "As a test of the program alone, VASP made r²SCAN+rVV10 single points on the same structures for 1099 steps of smaller fragments without spin. Its barriers differed from our DFT code's by a mean 0.004 eV (0.6% of their mean size), and by at most 0.03."], "outcome": "The top is a saddle that was converged on DFT's forces, with a negative curvature along its mode. DFT relaxations from its two sides gave the structures before and after it. Those could stop at 0.05 eV/Å, so either may be a shelf and no true minimum.", "top_above_the_reactants_eV": {"rev-vdW-DF2": 1.54, "r²SCAN+rVV10": 1.67, "optB88-vdW": 1.57, "RPBE": 1.53, "range": "0.14 eV, 9% of their mean size (0.13 eV without RPBE)"}, "reaction_energy_eV": {"rev-vdW-DF2": 1.33, "r²SCAN+rVV10": 1.45, "optB88-vdW": 1.32, "RPBE": 1.26, "range": "0.19 eV, 14% of their mean size (0.13 eV without RPBE)", "signs": "agree"}, "rates": {"about": "By transition-state theory, at kT/h over the highest in free energy of the top and the two sides, with no tunnelling, diffusion or count of equivalent paths. Where two fragments meet, a constant is per site, and is to be multiplied by both coverages. The adsorbate's atoms vibrate harmonically on a rigid slab, with imaginary modes and those under 50 cm⁻¹ raised to that, which understates the entropy of what is loosely bound.", "°C": [200, 300, 400], "forward": {"rev-vdW-DF2_zero_point_change_to_the_top_eV": -0.19, "rev-vdW-DF2_prefactor_over_the_top_at_300_°C_per_s": "6.9e+11", "log10_rate_constant_per_s": {"rev-vdW-DF2": [-2.5, 0.0, 1.8], "r²SCAN+rVV10": [-3.9, -1.2, 0.8], "optB88-vdW": [-2.9, -0.3, 1.5], "RPBE": [-2.4, 0.1, 1.9], "range": [1.5, 1.3, 1.1], "range_without_RPBE": [1.4, 1.2, 1.0]}}, "backward": {"rev-vdW-DF2_zero_point_change_to_the_top_eV": -0.02, "rev-vdW-DF2_prefactor_over_the_top_at_300_°C_per_s": "7.5e+11", "log10_rate_constant_per_s": {"rev-vdW-DF2": [9.8, 10.2, 10.4], "r²SCAN+rVV10": [9.8, 10.1, 10.4], "optB88-vdW": [9.4, 9.8, 10.1], "RPBE": [9.3, 9.7, 10.0], "range": [0.5, 0.5, 0.4], "range_without_RPBE": [0.4, 0.4, 0.3]}}}, "in_rev-vdW-DF2": {"apart": {"Hf(NH3)I4*": "Hf to 4 Hf and 1 N; I to 1 Hf (×4)", "Hf(NH2)(HI)I3*": "Hf to 4 Hf and 1 N; I to 1 Hf (×3); N to 1 Hf"}, "along_the_path": {"before": {"eV_against_the_top_on_the_structures_mesh": -0.39, "parting_N6–H7_Å": 1.07, "forming_I2–H7_Å": 2.39, "bonded": "Hf to 4 Hf and 1 N; I to 1 Hf (×3); N to 1 Hf"}, "top": {"eV_against_the_top_on_the_structures_mesh": 0.0, "parting_N6–H7_Å": 1.61, "forming_I2–H7_Å": 1.78, "bonded": "Hf to 4 Hf and 1 N; I to 1 Hf (×3); N to 1 Hf"}, "after": {"eV_against_the_top_on_the_structures_mesh": -0.21, "parting_N6–H7_Å": 4.37, "forming_I2–H7_Å": 1.64, "bonded": "Hf to 4 Hf and 1 N; I to 1 Hf (×3); N to 1 Hf"}}, "at_the_top": {"bonds_to_the_slab_Å": {"Hf1–N(s)": [2.19], "Hf1–Hf(s)": [3.16, 3.22, 3.23, 3.23], "I3–Hf(s)": [2.92], "I4–Hf(s)": [2.92], "I5–Hf(s)": [2.95], "N6–Hf(s)": [2.35]}, "own_bonds_Å": {"Hf1–I2": 3.29, "Hf1–I3": 2.89, "Hf1–I4": 2.89, "Hf1–I5": 2.89, "Hf1–N6": 2.28, "Hf1–H7": 2.33, "I2–H7": 1.78, "N6–H8": 1.03, "N6–H9": 1.03}, "bader_charge_e": -0.83, "bader_charges_e": {"Hf1": 1.64, "I2": -0.23, "I3": -0.59, "I4": -0.59, "I5": -0.61, "N6": -1.27, "H7": 0.1, "H8": 0.36, "H9": 0.35}, "work_function_eV": {"clean": 2.87, "with_it": 3.85}, "d_band_centre_of_the_bonded_atoms_when_clean_eV": 1.44, "largest_move_of_a_slab_atom_Å": 0.15, "wavenumbers_cm-1": "181i 29 31 33 41 55 66 72 94 99 106 115 131 134 144 153 191 387 494 565 614 703 947 1203 1473 3296 3370", "structure_Å": "Hf1 0.00 0.00 2.25; I2 -0.38 -0.76 5.43; I3 -2.58 1.16 2.85; I4 2.48 -1.35 2.86; I5 1.25 2.52 2.92; N6 -1.01 -2.04 2.35; H7 -0.74 -1.51 3.85; H8 -0.52 -2.91 2.59; H9 -2.00 -2.17 2.59; Hf(s) 1.05 2.08 0.00; Hf(s) 2.08 -0.99 -0.02; Hf(s) -2.03 1.07 -0.02; Hf(s) -0.99 -1.99 0.01; N(s) 0.02 0.03 0.06"}}, "run_times": ["a search for a fragment's poses with the learned potential PET-MAD (89 atoms): 612 s on 16 vCPUs (Intel Xeon).", "a search for a step's saddles with the learned potential PET-MAD (89 atoms): 1,589 s on 16 vCPUs (AMD EPYC).", "rev-vdW-DF2 search for a saddle and its ends in our DFT code, with the learned potential PET-MAD choosing the steps (89 atoms): 801 s on 16 vCPUs (Intel Xeon).", "rev-vdW-DF2 relaxation of a slab in our DFT code (80 atoms): 41 s on 16 vCPUs (AMD EPYC).", "rev-vdW-DF2 single point on a slab in our DFT code, with a search for lower electronic states, 3 runs (80 to 89 atoms): 50 to 735 s each on 16 vCPUs (AMD EPYC, Intel Xeon).", "r²SCAN+rVV10 single point on a slab in our DFT code, with a search for lower electronic states, 2 runs (80 to 89 atoms): 185 to 427 s each on 16 vCPUs (AMD EPYC, Intel Xeon).", "optB88-vdW single point on a slab in our DFT code, with a search for lower electronic states, 2 runs (80 to 89 atoms): 68 to 86 s each on 16 vCPUs (AMD EPYC).", "RPBE single point on a slab in our DFT code, with a search for lower electronic states, 2 runs (80 to 89 atoms): 60 to 323 s each on 16 vCPUs (AMD EPYC, Intel Xeon).", "searches for saddles and their ends with a learned potential, and not DFT (89 atoms): 21 s on one shared H100.", "rev-vdW-DF2 force constants of an adsorbate by finite differences in our DFT code, 2 runs (89 atoms): 593 to 600 s each on 16 vCPUs (AMD EPYC, Intel Xeon)."]}